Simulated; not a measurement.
{"formula": "C9H20Cl4N4O2Si", "space_group": "P2_1", "property": "band gap", "method": {"name": "HSE06, without phonons or spin–orbit coupling, but for the values that name the coupling", "program": "dft", "known_error": "In our tests on crystals of molecules or rare-gas atoms, HSE06's gap was 2 to 4.6 eV narrower than our G₀W₀'s and 3.8 narrower than one measured band gap, though 0.3 above one edge of absorption."}, "notes": ["Coordinates of k are in the reciprocal axes of the conventional cell."], "caution": "The crystal's structure or ground state is in some doubt; see the notes after the results.", "structure": {"cell": {"a": 6.032, "b": 21.054, "c": 6.543, "beta": 99.34}, "sites": [["N", "2a", 0.0093, 0, 0.2825], ["N", "2a", 0.0363, 0.2321, 0.4331], ["N", "2a", 0.1226, 0.4872, 0.5534], ["N", "2a", 0.0937, 0.2947, 0.3614], ["H", "2a", -0.06, 0.3552, 0.1221], ["H", "2a", 0.146, 0.775, 0.9028], ["H", "2a", 0.0782, 0.5832, 0.4712], ["H", "2a", 0.1048, 0.9259, 0.6205], ["H", "2a", 0.1226, 0.0295, 0.6674], ["H", "2a", 0.0898, 0.6988, 0.3149], ["H", "2a", 0.1582, 0.5319, 0.2746], ["H", "2a", 0.115, 0.9629, 0.033], ["H", "2a", 0.1745, 0.4222, 0.3263], ["H", "2a", 0.2443, 0.8246, 0.7151], ["H", "2a", 0.2467, 0.2567, 0.1206], ["H", "2a", 0.3922, 0.5443, 0.6859], ["H", "2a", 0.4108, 0.4642, 0.773], ["H", "2a", 0.4624, 0.2821, 0.7317], ["H", "2a", 0.3436, 0.3338, 0.2105], ["H", "2a", 0.4932, 0.3552, 0.8692], ["H", "2a", 0.4621, 0.4838, 0.5152], ["H", "2a", 0.4258, 0.2646, 0.3629], ["H", "2a", 0.4591, 0.5594, 0.0731], ["H", "2a", 0.5401, 0.3516, 0.6101], ["Si", "2a", 0.1359, 0.3534, 0.6304], ["C", "2a", 0.1028, 0.8139, 0.7935], ["C", "2a", 0.0536, 0.5373, 0.3946], ["C", "2a", 0.032, 0.7395, 0.3935], ["C", "2a", 0.0725, 0.4234, 0.4503], ["C", "2a", 0.0176, 0.9534, 0.1569], ["C", "2a", 0.367, 0.495, 0.6388], ["C", "2a", 0.291, 0.287, 0.2567], ["C", "2a", 0.4351, 0.3334, 0.7183], ["C", "2a", 0.5031, 0.6097, 0.0703], ["O", "2a", 0.0706, 0.3968, 0.8433], ["O", "2a", 0.0375, 0.7949, 0.2988], ["Cl", "2a", 0.241, 0.1154, 0.0273], ["Cl", "2a", 0.2892, 0.6522, 0.9077], ["Cl", "2a", 0.4647, 0.1379, 0.6705], ["Cl", "2a", 0.471, 0.9518, 0.8331]], "relaxed_in": "r²SCAN+rVV10", "starting_structure": "a measured one from the Crystallography Open Database"}, "values": {"band_gap_eV": 5.09, "gap_type": "indirect", "valence_top_at": "zone-boundary point k = (0.5, 0, 0)", "conduction_bottom_at": "zone-boundary point k = (0, 0, 0.5)", "least_direct_gap_eV": 5.17, "least_direct_gap_at": "zone-boundary point k = (0, 0, 0.5)", "band_gap_with_spin_orbit_eV": 5.08}, "ground_state": {"method": "r²SCAN+rVV10", "program": "dft", "energy_above_hull_meV_per_atom": 410, "band_gap_eV": 3.95, "magnetic_order": "none"}, "notes_on_the_results": {"notes": ["The gap with spin–orbit coupling is HSE06's, less the 0.01 eV that the coupling takes from the gap in r²SCAN on this structure.", "The remaining notes are on the crystal's structure and ground state.", "The crystal's relaxation moved far from the starting structure.", "Its volume ends 7% smaller than in the measured structure from which it began. The calculation leaves out thermal and zero-point expansion."]}, "run_times": {"this_property": ["HSE06 single point with band energies (80 atoms, 9 k-points, bands at 7 k-points): 31 s on 32 vCPUs (AMD EPYC).", "r²SCAN single point, 2 runs (80 atoms): 17 s (16 k-points) and 63 s (48 k-points) on 16 vCPUs (Intel Xeon).", "r²SCAN single point with band energies, 3 runs (80 atoms, 16 k-points): from 38 s (bands at 44 k-points) to 49 s (bands at 67 k-points) on 16 vCPUs, summing to 2.2 min.", "r²SCAN+SOC single point with band energies (80 atoms, 16 k-points, with a search for the band edges over many further k-points): 2.6 min on 16 vCPUs (AMD EPYC).", "Together these used 1.9 vCPU-hours.", "Of these, the runs added for a study of the band edges with spin–orbit coupling (methods run: r²SCAN, r²SCAN+SOC) used 99 vCPU-minutes.", "A calculation may also rest on runs that weren't added for it."]}}